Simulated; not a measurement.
{"formula": "Sr3SnN", "space_group": "Cmmm", "property": "optical response and colour of a metal", "method": {"name": "r²SCAN+rVV10", "program": "dft", "known_error": "In our tests on 21 metals, its reflectance near 633 nm missed the measured one by 4 percentage points in the median, but by 19 to 28 in copper, TiN and AuAl₂, and in an earlier test by 38 in VN."}, "notes": ["The spectrum is that of independent particles, without local fields or spin–orbit coupling. The free electrons' damping isn't calculated, but taken as 0.1 eV. The transitions between bands are smeared by 0.1 eV, and their lifetimes, which would smooth peaks and dips, are left out.", "A reflectance is a flat surface's at normal incidence, and the colour is that of its mirror reflection in daylight. They and ε are means over polarisations. The film is free-standing and has that mean ε, and the sunlight is AM1.5G. The sphere is far smaller than the wavelength, and a value for a range is a mean over photon energy."], "caution": "Some of these results are doubtful; see the notes after them.", "values": {"unscreened_plasma_energy_of_free_electrons_eV": null, "polarisation_of_plasmon_and_onset": "none, as they are those of the mean ε", "lowest_plasmon_eV": null, "interband_onset_eV": null, "reflectance_percent": {"450 nm": 41, "550 nm": 37, "633 nm": 37, "650 nm": 36}, "permittivity_at_633_nm": {"ε1": 10, "ε2": 9.7}, "interband_ε2": {"0.5 eV": 3.8, "0.75 eV": 4.3, "1 eV": 5.0, "1.25 eV": 6.8, "1.5 eV": 7.4, "2 eV": 9.9, "3 eV": 11, "5 eV": 5.1}, "colour_CIELAB": {"L*": 68, "a*": 0, "b*": -4, "C*": 4}, "sunlight_absorbed_by_an_opaque_piece_percent": 64, "daylight_through_a_10_nm_film_percent": 37, "width_of_hyperbolic_range_eV": 0.0, "absorption_of_a_small_sphere_in_water_um2_per_um3": {"400 to 700 nm": 11, "700 to 1350 nm": 3.0}, "mean_interband_ε2_from_800_to_2500_nm": 5.6}, "structure": {"cell": {"a": 7.376, "b": 14.279, "c": 5.304}, "sites": [["Sr", "4e", 0.25, 0.25, 0], ["Sr", "4g", 0.2451, 0, 0], ["Sr", "4j", 0, 0.1463, 0.5], ["Sn", "4j", 0, 0.3874, 0.5], ["N", "4i", 0, 0.1257, 0]], "relaxed_in": "r²SCAN+rVV10", "starting_structure": "a calculated one from the Alexandria database"}, "ground_state": {"method": "r²SCAN+rVV10", "program": "dft", "energy_above_hull_meV_per_atom": 14, "magnetic_order": "none"}, "notes_on_the_results": {"notes": ["In this method it is a semimetal, whose few free carriers depend on how the Fermi level is smeared. Their plasma energy comes out about 1.1 eV (1.2 along a, 1.1 along b and 1.0 along c), which is too rough to count as a value, and the plasmon gets none either.", "Up to 8 eV, the mean ε₂ of the transitions between bands has a local peak of 12 at 2.6 eV. It is already over 1 at 0.3 eV, the lowest energy that is looked at, so no onset is given.", "At 633 nm, by axis, ε is 8.7 + 7.6i along a, 11 + 15i along b and 11 + 6.0i along c. Depending on the polarisation, it reflects 33% along a, 44% along b and 33% along c, a contrast of 11 points.", "The absorption of a small sphere of it in water has no strong, clear peak between 0.5 and 5 eV, but rises to 87 μm² per μm³ by 5 eV. The sphere's plasmon needs ε₁ near −3.5 and a small ε₂.", "From 2.59 eV to 4.08 eV, ε₁ is negative for one polarisation and positive for another, and that is the widest of several such stretches. But to count as hyperbolic it has to be larger in size than ε₂ in both, and no such range is 0.05 eV wide. Within that stretch it comes nearest at 3.42 eV, where ε is 4.4 + 12i along a, −6.4 + 9.2i along b and 6.4 + 9.3i along c.", "The remaining notes are on the crystal's structure and ground state.", "The ground state's bands, in r²SCAN+rVV10, touch or overlap only slightly, and that functional can close a real gap."]}, "run_times": {"this_property": ["r²SCAN+rVV10 single point with independent-particle optics (10 atoms, 216 k-points, 108-point k-mesh for the optics, 156 bands, k·p interpolation between the k-points): 2.2 min on 4 vCPUs (Intel Xeon)."]}}